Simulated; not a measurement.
{"formula": "CaSiN2", "space_group": "P2_1/c", "property": "elastic stiffness", "method": {"name": "r²SCAN, from the stresses under strains of about 1% with the atoms relaxed, at 0 K", "program": "dft", "known_error": "In our tests of r²SCAN on semiconductors and insulators without moments, the bulk modulus was typically 6% from the measured one (167 crystals), and the shear modulus 4%, mostly too high (57)."}, "notes": ["The constants are the independent ones, in Voigt's notation, with x along a and y in the plane of a and b.", "The first three moduli are a polycrystal's, as Hill's means of Reuss's and Voigt's bounds, and they give the sound speeds and the Debye temperature. The hydrostatic bulk modulus is a single crystal's, in the limit of zero pressure. The minimum conductivity is Cahill's estimate of what vibrations alone would carry in the same solid fully disordered, at high temperature, and isn't the crystal's.", "An elastically stable crystal can still have unstable vibrations.", "The remaining notes are on the crystal's structure and ground state.", "The gap in r²SCAN is typically 20 to 30% too narrow, by our tests."], "caution": "Some of these results are doubtful; see the notes after them.", "values": {"bulk_modulus_GPa": 121, "shear_modulus_GPa": 39.3, "young_modulus_GPa": 106, "poisson_ratio": 0.35, "elastically_stable": true, "elastic_constants_GPa": {"C11": 161, "C12": 79.5, "C13": 73.3, "C22": 189, "C23": 132, "C33": 191, "C44": 52.6, "C55": 59.7, "C66": 28.8, "C15": 12.5, "C25": 11.7, "C35": -30.5, "C46": -13.3}, "density_g_per_cm3": 3.18, "hydrostatic_bulk_modulus_GPa": 119, "bulk_modulus_bounds_GPa": [119, 123], "shear_modulus_bounds_GPa": [33.2, 45.3], "universal_anisotropy_index": 1.9, "bulk_over_shear_modulus": 3.08, "young_moduli_along_x_y_z_GPa": [119, 76.8, 69.6], "linear_compressibilities_along_x_y_z_per_TPa": [4.25, 1.95, 2.24], "longitudinal_sound_speed_km_per_s": 7.39, "transverse_sound_speed_km_per_s": 3.52, "mean_sound_speed_km_per_s": 3.95, "debye_temperature_K": 506, "minimum_lattice_thermal_conductivity_W_per_m_K": 1.5}, "structure": {"cell": {"a": 5.621, "b": 7.232, "c": 5.327, "beta": 111.81}, "sites": [["Ca", "4e", 0.1575, 0.092, 0.3224], ["Si", "4e", 0.3984, 0.6414, 0.4043], ["N", "4e", 0.2745, 0.0804, 0.9309], ["N", "4e", 0.3044, 0.6856, 0.0649]], "relaxed_in": "r²SCAN", "starting_structure": "a calculated one from the Alexandria database"}, "ground_state": {"method": "r²SCAN", "program": "dft", "energy_above_hull_meV_per_atom": 25, "magnetic_order": "none"}, "notes_on_the_results": {"notes": ["The crystal is so anisotropic that its polycrystal's shear modulus, and what follows from that, is only a rough guide.", "The remaining notes are on the crystal's structure and ground state.", "The crystal lies 25 meV per atom above another structure of this formula, one from our own calculations in space group P2_12_12_1.", "Another structure of this formula, a measured one (COD 4311197) in space group Pbca, lies 10 meV per atom below the crystal."]}, "run_times": {"this_property": ["r²SCAN relaxation in a fixed cell for the elastic constants, 9 runs (16 atoms, 90 k-points): from 4 s (1 step) to 14 s (5 steps) on 16 vCPUs (AMD EPYC), summing to 85 s."]}}